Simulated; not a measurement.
{"formula": "Sc4Sb2N", "space_group": "I4/mmm", "property": "Mössbauer parameters", "of": {"nucleus": "121Sb"}, "method": {"name": "r²SCAN", "program": "dft", "known_error": "In our tests its isomer shifts missed 16 measured ones by 0.5 mm/s on average, and its quadrupole couplings missed 83 measured ones of various elements, three of them Sb's, by 10% in the median."}, "notes": ["The parameters are for atoms at rest. Velocities are for the γ ray of 37.13 keV. The coupling is eQVzz, for the ground level's tabulated quadrupole moment Q of −543 mb (Stone, IAEA, INDC(NDS)-0833, 2021).", "The hyperfine field rests on the calculated magnetic order, leaves out its orbital and dipolar parts, and isn't given as a value. At Sb in Pd₂MnSb it was 15% too large (Phys. Rev. C 13, OSTI 7362589).", "The isomer shift is against InSb, from the density at the nucleus by a straight line that is fitted to the measured shifts of 16 sites. In our tests that line put InSb itself at +0.47 mm/s, and not at zero. How well it ranks similar crystals hasn't been tested.", "Spin–orbit coupling is left out, which can move the gradients at and beside Sb. In our tests it moved some heavy elements' by next to nothing, and Bi's in Bi₂Se₃ by over half.", "The gradients are those of the magnetic state, whose order, uneven filling of the orbitals or slight distortion can give a site a gradient or an asymmetry that the structure's symmetry forbids."], "caution": "The crystal's structure or ground state is in some doubt; see the notes after the results.", "values": {"sites": {"Sb": {"isomer_shift_mm_per_s": 1.93, "quadrupole_coupling_mm_per_s": 1.32, "Vzz_1e21_V_per_m2": -3.02, "asymmetry": 0, "Vzz_axis": "along c (towards a neighbouring Sc)", "contact_hyperfine_field_T": null}}}, "structure": {"cell": {"a": 4.334, "c": 14.985}, "sites": [["Sc", "4c", 0, 0.5, 0], ["Sc", "4e", 0, 0, 0.157], ["Sb", "4e", 0, 0, 0.3546], ["N", "2a", 0, 0, 0]], "relaxed_in": "r²SCAN", "starting_structure": "a calculated one from the Alexandria database"}, "ground_state": {"method": "r²SCAN", "program": "dft", "energy_above_hull_meV_per_atom": 55, "magnetic_order": "ferromagnetic", "kind_of_order_is_decided_in_this_method": false}, "notes_on_the_results": {"notes": ["At Sb the calculation gives a contact hyperfine field of −8.1 T, counted as positive along the crystal's net spin moment.", "By Löwdin's projections, Sb's valence shell holds 1.57 s and 4.09 p electrons, of which the p orbital along the axis of Vzz holds 1.38 electrons, and the two across it 1.36 each on average. These counts move charge from anions to cations, so they compare only between sites with like neighbours, and to about 0.03 electron. In our tests an imbalance of under 0.2 electron followed the gradient poorly. In a few test crystals an s electron was worth about −19 mm/s of shift, and a p electron +1.", "The remaining notes are on the crystal's structure and ground state.", "The magnetic order is undecided, since the lowest states are too close to rank with confidence. DFT often gives a metal weak moments that the real one lacks, so this one's may not be real."]}, "run_times": {"this_property": ["r²SCAN single point with electric field gradients, 2 runs (7 atoms, spin-polarised): 27 s (1,728 k-points) and 41 s (3,087 k-points) on 16 vCPUs (AMD EPYC).", "r²SCAN single point (7 atoms, 800 k-points, spin-polarised): 56 s on 4 vCPUs (AMD EPYC).", "Together these used 22 vCPU-minutes."]}}